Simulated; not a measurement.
{"formula": "Zn2SnSiP4", "space_group": "I-4", "property": "electronic permittivity and Born charges", "method": {"name": "HSE06 perturbation theory, with the ions held, on the structure from r²SCAN", "program": "dft", "known_error": "In our tests of HSE06 on 19 crystals without moments, the electronic permittivity was typically 2% from the measured one, and at worst 35% too low."}, "notes": ["Those differ slightly, which adds to the error of any difference between the runs, and can by itself fail a check.", "The indices and the reflectance, at normal incidence, hold well below the gap and above the vibrations, and the polarisability is by Clausius and Mossotti's relation. A single permittivity is a mean over directions, and the single index and the reflectance follow from the mean electronic permittivity. The principal indices are listed lowest first, and the birefringence is their spread.", "Tensors have x along a and y in the plane of a and b, and a Born tensor is that of the atom at its site's listed position, with a row for each direction of the field. An element's sites are numbered in the structure's order.", "The structure's stability wasn't tested in HSE06.", "The values leave out spin–orbit coupling.", "The remaining notes are on the crystal's structure and ground state.", "The gap in r²SCAN is typically 20 to 30% too narrow, by our tests."], "caution": "Some of these results are doubtful; see the notes after them.", "structure": {"cell": {"a": 5.512, "c": 10.9}, "sites": [["Zn", "2a", 0, 0, 0], ["Zn", "2c", 0, 0.5, 0.25], ["Sn", "2b", 0, 0, 0.5], ["Si", "2d", 0, 0.5, 0.75], ["P", "8g", 0.2284, 0.2482, 0.8667]], "relaxed_in": "r²SCAN", "starting_structure": "a calculated one from the Open Quantum Materials Database"}, "values": {"electronic_permittivity": 9.28, "refractive_index": 3.05, "principal_refractive_indices": [3.041, 3.041, 3.055], "birefringence": 0.014, "reflectance_below_the_gap": 0.256, "electronic_polarisability_Å3_per_formula_unit": 29.0, "electronic_permittivity_tensor": [[9.25, 0, 0], [0, 9.25, 0], [0, 0, 9.33]], "born_charges_e": [{"site": "Zn1", "mean": 1.73, "tensor": [[1.69, -0.08, 0], [0.08, 1.69, 0], [0, 0, 1.8]]}, {"site": "Zn2", "mean": 1.78, "tensor": [[1.96, 0.2, 0], [-0.2, 1.96, 0], [0, 0, 1.42]]}, {"site": "Sn", "mean": 2.57, "tensor": [[2.47, 0.1, 0], [-0.1, 2.47, 0], [0, 0, 2.76]]}, {"site": "Si", "mean": 2.15, "tensor": [[2.1, -0.46, 0], [0.46, 2.1, 0], [0, 0, 2.24]]}, {"site": "P", "mean": -2.06, "tensor": [[-2.12, 0.22, -0.14], [0.09, -1.99, 0.2], [0.01, 0.23, -2.05]]}]}, "ground_state": {"method": "r²SCAN", "program": "dft", "energy_above_hull_meV_per_atom": 9, "magnetic_order": "none"}, "notes_on_the_results": {"notes": ["Where the gap without exact exchange is narrow or closed, as it is here, HSE06's electronic permittivity can be far off."]}, "run_times": {"this_property": ["HSE06 single point (8 atoms, 32 k-points): 12 s on 16 vCPUs (AMD EPYC).", "HSE06 DFPT permittivity and Born charges with their ground state (8 atoms, 32 k-points): 5.0 min on 16 vCPUs (AMD EPYC).", "HSE06 DFPT permittivity and Born charges with their ground state (8 atoms, 5×5×5 k-mesh, 6×6×6 k-mesh for the field's response in a reduced basis, 800-point k-mesh for the sum of the electric susceptibility, 3×3×3 k-mesh for the exact exchange in that response): 9.6 min on 32 vCPUs (AMD EPYC).", "r²SCAN DFPT permittivity and Born charges with their ground state (8 atoms, 32 k-points): 57 s on 4 vCPUs (AMD EPYC).", "r²SCAN DFPT permittivity and Born charges with their ground state (8 atoms, 5×5×5 k-mesh, further k-points of its own for the field's response): 38 s on 4 vCPUs (AMD EPYC 9R45).", "Together these used 6.6 vCPU-hours."]}}